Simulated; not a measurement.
{"formula": "RbSF5", "space_group": "Pnma", "property": "infrared spectrum", "method": {"name": "r²SCAN, from the harmonic vibrations at Γ and the Born charges", "program": "dft", "known_error": "In our tests of r²SCAN on 200 measured infrared and Raman lines of 41 crystals, half of the frequencies were within 1.6% and nine in ten within 7%, soft ones worst, but no intensity was compared with a measurement."}, "notes": ["By symmetry, the optical modes are 12Ag + 9B1g + 12B2g + 9B3g, seen in Raman spectra alone; 11B1u + 8B2u + 11B3u, seen in infrared spectra alone; and 9Au, seen in neither.", "Only a few kinds of bond are examined in naming a mode's motion, so it may also stretch others.", "The lines are at their harmonic, transverse frequencies. Stability away from Γ wasn't calculated. Intensities are areas, averaged over directions and for a mole of the formula as it's written. A relative one has the largest as 100, and is null where symmetry forbids the line. Brackets give the direction of the field that is absorbed. Only the main shares of the kinetic energy are given.", "The remaining notes are on the crystal's structure and ground state.", "The gap of a halide in r²SCAN is typically 25 to 35% too narrow, by our tests."], "caution": "Some of these results are doubtful; see the notes after them.", "structure": {"cell": {"a": 9.845, "b": 6.105, "c": 7.652}, "sites": [["Rb", "4c", 0.1581, 0.25, 0.1515], ["S", "4c", 0.0951, 0.25, 0.651], ["F", "4c", 0.2508, 0.25, 0.7138], ["F", "8d", 0.0746, 0.0447, 0.8123], ["F", "8d", 0.1469, 0.0508, 0.5029]], "relaxed_in": "r²SCAN", "starting_structure": "a measured one from the Crystallography Open Database"}, "values": {"infrared_active_lines": 30, "strongest_line_cm-1": 549, "its_intensity_km_per_mol": 681, "total_intensity_km_per_mol": 2503, "highest_polar_longitudinal_frequency_cm-1": 785, "lines": [{"frequency_cm-1": 31, "symmetry": "B3u (∥ a)", "relative_intensity": 0, "raman_active": false, "kinetic_energy": "Rb 55%, F 32%"}, {"frequency_cm-1": 36, "symmetry": "Ag", "relative_intensity": null, "raman_active": true, "kinetic_energy": "Rb 51%, F 36%"}, {"frequency_cm-1": 39, "symmetry": "B2g", "relative_intensity": null, "raman_active": true, "kinetic_energy": "Rb 56%, F 34%"}, {"frequency_cm-1": 41, "symmetry": "B2u (∥ b)", "relative_intensity": 0, "raman_active": false, "kinetic_energy": "F 96%", "motion": "turns SF₅ groups"}, {"frequency_cm-1": 44, "symmetry": "B1u (∥ c)", "relative_intensity": 0, "raman_active": false, "kinetic_energy": "Rb 51%, F 49%"}, {"frequency_cm-1": 48, "symmetry": "B1g", "relative_intensity": null, "raman_active": true, "kinetic_energy": "Rb 47%, F 38%"}, {"frequency_cm-1": 51, "symmetry": "B3g", "relative_intensity": null, "raman_active": true, "kinetic_energy": "F 84%"}, {"frequency_cm-1": 53, "symmetry": "Ag", "relative_intensity": null, "raman_active": true, "kinetic_energy": "Rb 62%, F 30%"}, {"frequency_cm-1": 55, "symmetry": "Au", "relative_intensity": null, "raman_active": false, "kinetic_energy": "F 88%", "motion": "turns SF₅ groups"}, {"frequency_cm-1": 56, "symmetry": "B3g", "relative_intensity": null, "raman_active": true, "kinetic_energy": "Rb 63%, F 35%"}, {"frequency_cm-1": 64, "symmetry": "Au", "relative_intensity": null, "raman_active": false, "kinetic_energy": "F 62%, Rb 36%"}, {"frequency_cm-1": 66, "symmetry": "Au", "relative_intensity": null, "raman_active": false, "kinetic_energy": "F 43%, Rb 41%, S 16%", "motion": "shifts SF₅ groups"}, {"frequency_cm-1": 66, "symmetry": "B1g", "relative_intensity": null, "raman_active": true, "kinetic_energy": "F 82%, Rb 17%", "motion": "turns SF₅ groups"}, {"frequency_cm-1": 68, "symmetry": "B2g", "relative_intensity": null, "raman_active": true, "kinetic_energy": "F 54%, Rb 42%"}, {"frequency_cm-1": 72, "symmetry": "Ag", "relative_intensity": null, "raman_active": true, "kinetic_energy": "F 65%, Rb 31%"}, {"frequency_cm-1": 76, "symmetry": "B1u (∥ c)", "relative_intensity": 1, "raman_active": false, "kinetic_energy": "F 70%, S 22%", "motion": "shifts SF₅ groups"}, {"frequency_cm-1": 78, "symmetry": "B2g", "relative_intensity": null, "raman_active": true, "kinetic_energy": "Rb 49%, F 38%"}, {"frequency_cm-1": 81, "symmetry": "B3g", "relative_intensity": null, "raman_active": true, "kinetic_energy": "F 78%, Rb 16%"}, {"frequency_cm-1": 81, "symmetry": "B3u (∥ a)", "relative_intensity": 0, "raman_active": false, "kinetic_energy": "F 72%, Rb 26%"}, {"frequency_cm-1": 84, "symmetry": "B2u (∥ b)", "relative_intensity": 5, "raman_active": false, "kinetic_energy": "F 57%, Rb 40%"}, {"frequency_cm-1": 88, "symmetry": "B3u (∥ a)", "relative_intensity": 4, "raman_active": false, "kinetic_energy": "Rb 53%, F 34%"}, {"frequency_cm-1": 90, "symmetry": "B1g", "relative_intensity": null, "raman_active": true, "kinetic_energy": "F 61%, Rb 33%"}, {"frequency_cm-1": 93, "symmetry": "B1u (∥ c)", "relative_intensity": 6, "raman_active": false, "kinetic_energy": "F 47%, Rb 40%"}, {"frequency_cm-1": 94, "symmetry": "Ag", "relative_intensity": null, "raman_active": true, "kinetic_energy": "F 53%, Rb 35%"}, {"frequency_cm-1": 99, "symmetry": "B2g", "relative_intensity": null, "raman_active": true, "kinetic_energy": "F 57%, Rb 23%, S 20%", "motion": "shifts SF₅ groups"}, {"frequency_cm-1": 102, "symmetry": "B1u (∥ c)", "relative_intensity": 2, "raman_active": false, "kinetic_energy": "Rb 59%, F 40%"}, {"frequency_cm-1": 104, "symmetry": "B2u (∥ b)", "relative_intensity": 3, "raman_active": false, "kinetic_energy": "F 77%, Rb 17%", "motion": "turns SF₅ groups"}, {"frequency_cm-1": 104, "symmetry": "B3u (∥ a)", "relative_intensity": 0, "raman_active": false, "kinetic_energy": "F 67%, Rb 24%", "motion": "turns SF₅ groups"}, {"frequency_cm-1": 108, "symmetry": "Au", "relative_intensity": null, "raman_active": false, "kinetic_energy": "F 81%, Rb 16%", "motion": "turns SF₅ groups"}, {"frequency_cm-1": 114, "symmetry": "B1g", "relative_intensity": null, "raman_active": true, "kinetic_energy": "F 94%", "motion": "turns SF₅ groups"}, {"frequency_cm-1": 114, "symmetry": "Ag", "relative_intensity": null, "raman_active": true, "kinetic_energy": "F 65%, Rb 20%, S 15%", "motion": "shifts SF₅ groups"}, {"frequency_cm-1": 115, "symmetry": "B3g", "relative_intensity": null, "raman_active": true, "kinetic_energy": "F 78%, Rb 18%", "motion": "turns SF₅ groups"}, {"frequency_cm-1": 124, "symmetry": "B2g", "relative_intensity": null, "raman_active": true, "kinetic_energy": "F 64%, Rb 27%"}, {"frequency_cm-1": 216, "symmetry": "B2u (∥ b)", "relative_intensity": 12, "raman_active": false, "kinetic_energy": "F 99%", "motion": "bends SF₅ groups"}, {"frequency_cm-1": 228, "symmetry": "Au", "relative_intensity": null, "raman_active": false, "kinetic_energy": "F 100%", "motion": "bends SF₅ groups"}, {"frequency_cm-1": 228, "symmetry": "B3g", "relative_intensity": null, "raman_active": true, "kinetic_energy": "F 100%", "motion": "bends SF₅ groups"}, {"frequency_cm-1": 230, "symmetry": "Ag", "relative_intensity": null, "raman_active": true, "kinetic_energy": "F 99%", "motion": "bends SF₅ groups"}, {"frequency_cm-1": 232, "symmetry": "B1u (∥ c)", "relative_intensity": 3, "raman_active": false, "kinetic_energy": "F 98%", "motion": "bends SF₅ groups"}, {"frequency_cm-1": 237, "symmetry": "B3u (∥ a)", "relative_intensity": 0, "raman_active": false, "kinetic_energy": "F 98%", "motion": "bends SF₅ groups"}, {"frequency_cm-1": 239, "symmetry": "B1g", "relative_intensity": null, "raman_active": true, "kinetic_energy": "F 99%", "motion": "bends SF₅ groups"}, {"frequency_cm-1": 241, "symmetry": "B2g", "relative_intensity": null, "raman_active": true, "kinetic_energy": "F 97%", "motion": "bends SF₅ groups"}, {"frequency_cm-1": 269, "symmetry": "Au", "relative_intensity": null, "raman_active": false, "kinetic_energy": "F 100%", "motion": "bends SF₅ groups"}, {"frequency_cm-1": 271, "symmetry": "B2u (∥ b)", "relative_intensity": 0, "raman_active": false, "kinetic_energy": "F 99%", "motion": "bends SF₅ groups"}, {"frequency_cm-1": 273, "symmetry": "B1g", "relative_intensity": null, "raman_active": true, "kinetic_energy": "F 100%", "motion": "bends SF₅ groups"}, {"frequency_cm-1": 276, "symmetry": "B3g", "relative_intensity": null, "raman_active": true, "kinetic_energy": "F 100%", "motion": "bends SF₅ groups"}, {"frequency_cm-1": 327, "symmetry": "B1u (∥ c)", "relative_intensity": 0, "raman_active": false, "kinetic_energy": "F 100%", "motion": "bends SF₅ groups"}, {"frequency_cm-1": 328, "symmetry": "Ag", "relative_intensity": null, "raman_active": true, "kinetic_energy": "F 100%", "motion": "bends SF₅ groups"}, {"frequency_cm-1": 330, "symmetry": "B3u (∥ a)", "relative_intensity": 0, "raman_active": false, "kinetic_energy": "F 100%", "motion": "bends SF₅ groups"}, {"frequency_cm-1": 331, "symmetry": "B2g", "relative_intensity": null, "raman_active": true, "kinetic_energy": "F 100%", "motion": "bends SF₅ groups"}, {"frequency_cm-1": 394, "symmetry": "Au", "relative_intensity": null, "raman_active": false, "kinetic_energy": "F 98%", "motion": "stretches S–F antisymmetrically"}, {"frequency_cm-1": 399, "symmetry": "B1g", "relative_intensity": null, "raman_active": true, "kinetic_energy": "F 99%", "motion": "stretches S–F antisymmetrically"}, {"frequency_cm-1": 401, "symmetry": "B2u (∥ b)", "relative_intensity": 9, "raman_active": false, "kinetic_energy": "F 96%", "motion": "stretches S–F antisymmetrically"}, {"frequency_cm-1": 407, "symmetry": "B3g", "relative_intensity": null, "raman_active": true, "kinetic_energy": "F 99%", "motion": "stretches S–F antisymmetrically"}, {"frequency_cm-1": 428, "symmetry": "Ag", "relative_intensity": null, "raman_active": true, "kinetic_energy": "F 77%, S 23%", "motion": "bends SF₅ groups"}, {"frequency_cm-1": 429, "symmetry": "B3u (∥ a)", "relative_intensity": 10, "raman_active": false, "kinetic_energy": "F 79%, S 20%", "motion": "bends SF₅ groups"}, {"frequency_cm-1": 435, "symmetry": "B1u (∥ c)", "relative_intensity": 0, "raman_active": false, "kinetic_energy": "F 80%, S 20%"}, {"frequency_cm-1": 437, "symmetry": "B2u (∥ b)", "relative_intensity": 57, "raman_active": false, "kinetic_energy": "F 85%", "motion": "stretches S–F antisymmetrically"}, {"frequency_cm-1": 442, "symmetry": "Au", "relative_intensity": null, "raman_active": false, "kinetic_energy": "F 91%", "motion": "bends SF₅ groups"}, {"frequency_cm-1": 444, "symmetry": "B2g", "relative_intensity": null, "raman_active": true, "kinetic_energy": "F 81%, S 19%", "motion": "bends SF₅ groups"}, {"frequency_cm-1": 453, "symmetry": "B1u (∥ c)", "relative_intensity": 34, "raman_active": false, "kinetic_energy": "F 90%", "motion": "bends SF₅ groups"}, {"frequency_cm-1": 457, "symmetry": "Ag", "relative_intensity": null, "raman_active": true, "kinetic_energy": "F 96%", "motion": "bends SF₅ groups"}, {"frequency_cm-1": 460, "symmetry": "B3g", "relative_intensity": null, "raman_active": true, "kinetic_energy": "F 97%", "motion": "bends SF₅ groups"}, {"frequency_cm-1": 461, "symmetry": "B2g", "relative_intensity": null, "raman_active": true, "kinetic_energy": "F 99%", "motion": "bends SF₅ groups"}, {"frequency_cm-1": 461, "symmetry": "B1g", "relative_intensity": null, "raman_active": true, "kinetic_energy": "F 99%", "motion": "bends SF₅ groups"}, {"frequency_cm-1": 462, "symmetry": "B3u (∥ a)", "relative_intensity": 0, "raman_active": false, "kinetic_energy": "F 91%", "motion": "bends SF₅ groups"}, {"frequency_cm-1": 496, "symmetry": "B2g", "relative_intensity": null, "raman_active": true, "kinetic_energy": "F 96%", "motion": "stretches S–F"}, {"frequency_cm-1": 496, "symmetry": "B1u (∥ c)", "relative_intensity": 2, "raman_active": false, "kinetic_energy": "F 94%"}, {"frequency_cm-1": 499, "symmetry": "Ag", "relative_intensity": null, "raman_active": true, "kinetic_energy": "F 96%"}, {"frequency_cm-1": 501, "symmetry": "B3u (∥ a)", "relative_intensity": 0, "raman_active": false, "kinetic_energy": "F 93%", "motion": "stretches S–F"}, {"frequency_cm-1": 526, "symmetry": "B2u (∥ b)", "relative_intensity": 81, "raman_active": false, "kinetic_energy": "S 56%, F 44%", "motion": "bends SF₅ groups"}, {"frequency_cm-1": 544, "symmetry": "Au", "relative_intensity": null, "raman_active": false, "kinetic_energy": "S 62%, F 38%"}, {"frequency_cm-1": 549, "symmetry": "B1u (∥ c)", "relative_intensity": 100, "raman_active": false, "kinetic_energy": "S 66%, F 34%", "motion": "stretches S–F antisymmetrically"}, {"frequency_cm-1": 553, "symmetry": "Ag", "relative_intensity": null, "raman_active": true, "kinetic_energy": "S 70%, F 30%", "motion": "stretches S–F antisymmetrically"}, {"frequency_cm-1": 564, "symmetry": "B3g", "relative_intensity": null, "raman_active": true, "kinetic_energy": "S 71%, F 29%", "motion": "stretches S–F antisymmetrically"}, {"frequency_cm-1": 589, "symmetry": "B3u (∥ a)", "relative_intensity": 6, "raman_active": false, "kinetic_energy": "S 64%, F 36%", "motion": "stretches S–F antisymmetrically"}, {"frequency_cm-1": 591, "symmetry": "B1g", "relative_intensity": null, "raman_active": true, "kinetic_energy": "S 71%, F 29%", "motion": "stretches S–F antisymmetrically"}, {"frequency_cm-1": 606, "symmetry": "B2g", "relative_intensity": null, "raman_active": true, "kinetic_energy": "S 70%, F 30%", "motion": "stretches S–F antisymmetrically"}, {"frequency_cm-1": 754, "symmetry": "B3u (∥ a)", "relative_intensity": 28, "raman_active": false, "kinetic_energy": "F 54%, S 46%", "motion": "stretches S–F"}, {"frequency_cm-1": 757, "symmetry": "Ag", "relative_intensity": null, "raman_active": true, "kinetic_energy": "F 54%, S 46%", "motion": "stretches S–F"}, {"frequency_cm-1": 775, "symmetry": "B1u (∥ c)", "relative_intensity": 0, "raman_active": false, "kinetic_energy": "F 53%, S 47%", "motion": "stretches S–F"}, {"frequency_cm-1": 783, "symmetry": "B2g", "relative_intensity": null, "raman_active": true, "kinetic_energy": "F 52%, S 48%", "motion": "stretches S–F"}]}, "ground_state": {"method": "r²SCAN", "program": "dft", "energy_above_hull_meV_per_atom": 0, "magnetic_order": "none"}, "notes_on_the_results": {"notes": ["The second strongest line, at 526 cm⁻¹, is 81% as strong as the strongest, so a small error could make them change places.", "The Born charges, as means over directions and each element's atoms, are 1.25 for Rb, 3.65 for S and −0.98 for F. A line's dipole needn't follow from the mean Born charges, since their principal values run from 2.16 to 4.48 for S and from −2.14 to −0.44 for F."]}, "run_times": {"this_property": ["r²SCAN DFPT Γ-point phonons, permittivity and Born charges with their ground state (28 atoms, 24 k-points, further k-points of its own for the field's response): 58 s on 16 vCPUs (Intel Xeon)."]}}